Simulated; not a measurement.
{"formula": "MgCoCu", "space_group": "Imma", "property": "plasma frequency and Fermi velocity", "method": {"name": "r²SCAN", "program": "The DFT code and BoltzTraP2 26.3.1", "known_error": "In our tests on 28 metals, its plasma frequencies missed the measured ones by 13% in the median and were mostly too high, most of all in the magnets Fe and FeSn, at 1.7 and 2.6 times the measured."}, "notes": ["BoltzTraP2 interpolated the bands from 1430 irreducible k-points. The sums over the Fermi surface are at 300 K, without spin–orbit coupling. The plasma frequency is Drude's, unscreened. All electrons are taken to have one mean free path λ, which isn't calculated. Correlations that make electrons heavier are left out.", "These are the figures of the magnetic order that is given, and can change much with that order.", "The remaining notes are on the crystal's structure and ground state.", "r²SCAN puts the magnetic metals Cr, Fe and Co too low in energy beside many of their compounds, so one that has been made can seem unstable, most of all where that element is among its competing phases.", "r²SCAN can give a metal moments that are too large, or that the real one lacks, and can choose the wrong order."], "values": {"plasma_frequency_eV": 2.43, "rms_fermi_velocity_1e5_m_per_s": 2.37, "resistivity_times_mean_free_path_1e-16_ohm_m2": 22.0, "lowest_plasma_frequency_eV": 1.7, "highest_plasma_frequency_eV": 3.02, "resistivity_times_mean_free_path_along_best_axis_1e-16_ohm_m2": 15.3, "resistivity_times_mean_free_path_along_worst_axis_1e-16_ohm_m2": 39.7}, "structure": {"cell": {"a": 4.775, "b": 5.009, "c": 6.898}, "sites": [["Mg", "4e", 0, 0.25, 0.6202], ["Co", "4c", 0.25, 0.25, 0.25], ["Cu", "4a", 0, 0, 0]], "relaxed_in": "r²SCAN", "starting_structure": "a calculated one from the Alexandria database"}, "ground_state": {"method": "r²SCAN", "program": "dft", "energy_above_hull_meV_per_atom": 101, "magnetic_order": "antiferromagnetic"}, "notes_on_the_results": {"notes": ["The plasma frequency is 3.02 eV along a, 2.38 along c and 1.70 along b, with a root mean square of 2.43. On their own k-mesh, these sums have 0.55 states per eV and atom at the Fermi level.", "The resistivity times λ is 15.3 × 10⁻¹⁶ Ω m² along a, 21.9 along c and 39.7 along b, with a harmonic mean of 22.0."]}, "run_times": {"this_property": ["r²SCAN single point with band energies, 11 runs (12 atoms, 490 k-points, spin-polarised): from 19 s (bands at 275 k-points) to 42 s (bands at 320 k-points) on 16 vCPUs (AMD EPYC), summing to 5.0 min.", "BoltzTraP2, band interpolation and Boltzmann transport, 4 runs (12 atoms, 16 bands): from 7 s (96 irreducible k-points) to 19 s (1,430 irreducible k-points) on 4 vCPUs (AMD EPYC), summing to 43 s.", "Together these used 83 vCPU-minutes."]}}